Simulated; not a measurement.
{"formula": "LiAgP2S6", "space_group": "C2/c", "property": "band gap", "method": {"name": "HSE06, without phonons or spin–orbit coupling, but for the values that name the coupling", "program": "dft", "known_error": "In our tests on 80 compounds of Cu or Ag, HSE06 missed the measured gap by 0.35 eV on average, and was usually too narrow."}, "notes": ["HSE06's band edges were sought on its k-mesh, at points where the ground state's bands lie at or near their edges, and where its own levels pointed to a narrower gap. So a place that symmetry doesn't fix is usually taken from those bands, and is only rough.", "Coordinates of k are in the reciprocal axes of the conventional cell."], "caution": "The crystal's structure or ground state is in some doubt; see the notes after the results.", "values": {"band_gap_eV": 2.7, "gap_type": "indirect", "valence_top_at": "near k = (0.42, 0, −0.42)", "conduction_bottom_at": "Γ", "least_direct_gap_eV": 2.87, "least_direct_gap_at": "Γ", "band_gap_with_spin_orbit_eV": 2.7}, "structure": {"cell": {"a": 12.435, "b": 11.765, "c": 6.127, "beta": 110.03}, "sites": [["Li", "4e", 0, 0.1445, 0.25], ["Ag", "4e", 0, 0.7223, 0.25], ["P", "8f", 0.2159, 0.4186, 0.2569], ["S", "8f", 0.1161, 0.0726, 0.6487], ["S", "8f", 0.1446, 0.2674, 0.1385], ["S", "8f", 0.1383, 0.4471, 0.5173]], "relaxed_in": "r²SCAN", "starting_structure": "a calculated one from the Alexandria database"}, "ground_state": {"method": "r²SCAN", "program": "dft", "energy_above_hull_meV_per_atom": 59, "band_gap_eV": 2.0, "magnetic_order": "none"}, "notes_on_the_results": {"notes": ["Spin–orbit coupling doesn't change the gap in r²SCAN on this structure, and so is taken not to change HSE06's.", "The remaining notes are on the crystal's structure and ground state.", "The crystal's relaxation moved far from the starting structure."]}, "run_times": {"this_property": ["HSE06 single point with band energies (20 atoms, 24 k-points, bands at 4 k-points): 35 s on 16 vCPUs (Intel Xeon).", "r²SCAN+SOC single point with band energies (20 atoms, 24 k-points, with a search for the band edges over many further k-points): 42 s on 16 vCPUs (Intel Xeon).", "Together these used 21 vCPU-minutes.", "Of these, the runs added for a study of the band edges with spin–orbit coupling (methods run: r²SCAN+SOC) used 11 vCPU-minutes.", "A calculation may also rest on runs that weren't added for it."]}}